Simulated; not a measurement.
{"formula": "BaGeTe2", "space_group": "C2/c", "property": "lattice thermal conductivity", "of": {"temperature_K": 300}, "method": {"name": "the phonons' Boltzmann equation by relaxation times, with three-phonon and isotope scattering, and wave-like tunnelling between branches, on forces from r²SCAN+rVV10", "program": "The DFT code and phono3py 4.13, with our own scripts for the force constants", "known_error": "In our tests near 300 K, some in PBEsol, crystals that were too anharmonic for this method or had imaginary modes came out at 0.3 to 4 times the measured value."}, "notes": ["The crystal is taken as perfectly ordered, and any mixing of its elements on one kind of site, as in a solid solution, would usually lower the conductivity, and greatly if their masses differ widely.", "Wavevectors q are in the reciprocal axes of the conventional cell.", "The values leave out spin–orbit coupling.", "The remaining notes are on the crystal's structure and ground state.", "The gap in r²SCAN+rVV10 is typically 20 to 30% too narrow, by our tests."], "caution": "Some of these results are doubtful; see the notes after them.", "values": {"conductivity_W_per_m_K": null}, "structure": {"cell": {"a": 9.055, "b": 10.294, "c": 7.645, "beta": 121.36}, "sites": [["Ba", "4e", 0, 0.1373, 0.25], ["Ge", "4e", 0, 0.5649, 0.25], ["Te", "8f", 0.223, 0.396, 0.2202]], "relaxed_in": "r²SCAN+rVV10", "starting_structure": "a calculated one from the Alexandria database"}, "ground_state": {"method": "r²SCAN+rVV10", "program": "dft", "energy_above_hull_meV_per_atom": 141, "magnetic_order": "none"}, "notes_on_the_results": {"notes": ["The conductivity isn't settled, since the fitted force constants give imaginary phonons, among them one of 3i cm⁻¹ at q = (1/2, 1/2, 1/2) (in the Brillouin zone of C2/c), with 49% of its kinetic energy on Te, 40% on Ba and 11% on Ge, which may be the fit's error or a real instability.", "With the imaginary modes simply left out, phono3py gives 1.0 W/(m K) at 300 K, as a mean over directions, with principal values from 0.96 to 1.1. That is by relaxation times and tunnelling, and without four-phonon scattering. It may be far off, and counts as no value. In our test in DFT, five real crystals with modes of up to 110i cm⁻¹ came out at 0.3 to 1.9 times their measured conductivities.", "Its harmonic spectrum, by frozen waves, leaves it unsettled whether any mode is imaginary. The lowest came out at 3i cm⁻¹ at q = (1/2, 1/2, 1/2)."]}, "run_times": {"this_property": ["Drawing of randomly displaced supercells: 1 s on 4 vCPUs (Intel Xeon).", "r²SCAN+rVV10 single point, 142 runs: from 5 s (24 atoms, 9 k-points) to 43 s (40 atoms, 9 k-points) on 16 vCPUs, summing to 35 min.", "r²SCAN+rVV10 single point, 40 runs: from 23 s (24 atoms, 6 k-points) to 43 s (24 atoms, 2×2×2 k-mesh) on 4 vCPUs (Intel Xeon), summing to 20 min.", "r²SCAN DFPT permittivity and Born charges with their ground state (8 atoms, 48 k-points, 160-point k-mesh for the density and further k-points of its own for the field's response): 67 s on 16 vCPUs (Intel Xeon).", "phono3py, harmonic phonons, after a fit of force constants to given forces (8 atoms, 1,386 q-points): 51 s on 16 vCPUs (Intel Xeon).", "phono3py, phonon Boltzmann transport by relaxation times with three-phonon scattering, after a fit of force constants to given forces (8 atoms, 1,386 q-points): 4.0 min on 16 vCPUs (Intel Xeon).", "Together these used 12 vCPU-hours."]}}